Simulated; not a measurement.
{"formula": "CaNb2O6", "space_group": "C2/m", "property": "band gap", "method": {"name": "HSE06, without phonons or spin–orbit coupling, but for the values that name the coupling", "program": "dft", "known_error": "In our tests on 35 oxides of early transition metals to which it gave over 4 eV, HSE06's gap was always wider than the measured one, mostly an edge of absorption, by 1.0 eV on average."}, "notes": ["Coordinates of k are in the reciprocal axes of the conventional cell."], "values": {"band_gap_eV": 5.27, "gap_type": "direct", "valence_top_at": "zone-boundary point k = (1, 0, 0)", "conduction_bottom_at": "zone-boundary point k = (1, 0, 0)", "least_direct_gap_eV": 5.27, "band_gap_with_spin_orbit_eV": 5.27}, "structure": {"cell": {"a": 9.99, "b": 3.816, "c": 7.229, "beta": 115.85}, "sites": [["Ca", "2a", 0, 0, 0], ["Nb", "4i", 0.1799, 0, 0.6305], ["O", "4i", 0.0182, 0, 0.6888], ["O", "4i", 0.2994, 0, 0.432], ["O", "4i", 0.3377, 0, 0.8803]], "relaxed_in": "r²SCAN", "starting_structure": "a calculated one from the Alexandria database"}, "ground_state": {"method": "r²SCAN", "program": "dft", "energy_above_hull_meV_per_atom": 16, "band_gap_eV": 4.18, "magnetic_order": "none"}, "notes_on_the_results": {"notes": ["The valence bands are as high at a point near k = (1, 0.07, 0), to within 0.01 eV.", "Spin–orbit coupling doesn't change the gap in r²SCAN on this structure, and so is taken not to change HSE06's.", "The remaining notes are on the crystal's structure and ground state.", "The crystal lies 16 meV per atom above another structure of this formula, a measured one (COD 9000191) in space group Pbcn."]}, "run_times": {"this_property": ["HSE06 single point with band energies (9 atoms, 50 k-points, bands at 6 k-points): 35 s on 16 vCPUs (AMD EPYC).", "r²SCAN+SOC single point with band energies (9 atoms, 72 k-points, with a search for the band edges over many further k-points): 36 s on 16 vCPUs (AMD EPYC).", "Together these used 19 vCPU-minutes.", "Of these, the runs added for a study of the band edges with spin–orbit coupling (methods run: r²SCAN+SOC) used 9.6 vCPU-minutes.", "A calculation may also rest on runs that weren't added for it."]}}